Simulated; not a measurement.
{"formula": "TlOH", "space_group": "P2_1", "property": "refractive index and optical absorption", "method": {"name": "r²SCAN+rVV10 by independent particles, moved to HSE06's gap, without excitons, local fields, phonons or spin–orbit coupling", "program": "dft", "known_error": "In our tests on 54 crystals with direct gaps over 1.2 eV, it missed the refractive index measured below the gap by 3% on average, while Abbe numbers were about a quarter too high, and absorption near the edge was often only half the measured."}, "notes": ["Local fields would lower the index and the absorption most for light polarised perpendicular to its layers. In our tests on four layered semiconductors, that index less the one within the layers was 0.2 to 0.6 too high, so a large birefringence may be half the real one, and a small one many times too small or of the wrong sign.", "The onsets share the error of HSE06's gap. In our tests on 56 compounds of Tl, Pb or Bi, HSE06 without spin–orbit coupling missed the measured gap by 0.5 eV on average, and was usually too wide.", "Coordinates of k are in the reciprocal axes of the conventional cell.", "The remaining notes are on the crystal's structure and ground state.", "The gap in r²SCAN+rVV10 is typically 20 to 30% too narrow, by our tests.", "With spin–orbit coupling a gap in r²SCAN+rVV10 is usually too narrow, so it needn't be nearer the real one than the gap without."], "caution": "Some of these results are doubtful; see the notes after them.", "values": {"refractive_index_at_long_wavelengths": 2.36, "electronic_permittivity": 5.55, "refractive_index_at_589_nm": 2.59, "refractive_index_at_589_nm_by_polarisation": {"nearly perpendicular to the ab plane": 2.46, "at 3° from a": 2.62, "along b": 2.69}, "birefringence_at_long_wavelengths": 0.135, "birefringence_at_589_nm": 0.237, "abbe_number": null, "onset_of_direct_absorption_at_1_per_μm_eV": 3.0, "onset_above_band_gap_eV": 1.15, "onset_of_direct_absorption_at_10_per_μm_eV": 3.02, "direct_absorption_at_589_nm_per_μm": 0, "efficiency_of_an_ideal_solar_cell_0.5_μm_thick_by_direct_absorption_percent": 2.6}, "structure": {"cell": {"a": 3.596, "b": 5.452, "c": 4.885, "beta": 90.96}, "sites": [["Tl", "2a", 0.2425, 0, 0.311], ["O", "2a", 0.2612, 0.6505, 1.0006], ["H", "2a", 0.2772, 0.5155, 0.1289]], "relaxed_in": "r²SCAN+rVV10", "starting_structure": "a calculated one from the Alexandria database"}, "ground_state": {"method": "r²SCAN+rVV10", "program": "dft", "energy_above_hull_meV_per_atom": 0, "magnetic_order": "none"}, "notes_on_the_results": {"notes": ["Every transition is moved up by 0.36 eV, which makes the least direct gap 3.00 eV, as in HSE06. The band gap in HSE06 is 1.85 eV, and without phonons nothing is absorbed between the two.", "The transition across r²SCAN+rVV10's least direct gap, at a point near k = (0.48, 0.43, 0.03), is allowed: its Kane energy 2|p|²/m is 3.76 eV, as a mean over polarisations. Another strong transition lies only 0.11 eV higher, and isn't counted.", "Up to 10 eV, the mean ε₂, smoothed by 0.1 eV, has peaks of 8.0 at 3.7 eV and 2.9 at 8.9 eV.", "The mean index rises by 0.2524 from 656 to 486 nm, for an Abbe number of 6.3, which doesn't count, since with phonons the crystal would absorb some of that light across its indirect gap.", "Sunlight (AM1.5G) offers 18.3 mA/cm² above the band gap of 1.85 eV, of which a film 500 nm thick on a mirror, with no reflection at its front, absorbs 1.9 by direct transitions. With only the radiative loss of a perfect absorber with that gap, a film's efficiency would be 2.6%. With so indirect a gap a real film also absorbs with a phonon's help, as silicon does, and could be far more efficient.", "Spin–orbit coupling, which is left out, narrows the least direct gap by 0.29 eV, and may move the onsets by as much.", "The remaining notes are on the crystal's structure and ground state.", "The crystal's relaxation moved far from the starting structure."]}, "run_times": {"this_property": ["HSE06 single point with band energies (6 atoms, 112 k-points, bands at 5 k-points): 14 s on 16 vCPUs (Intel Xeon).", "r²SCAN+rVV10 single point with independent-particle optics (6 atoms, 180 k-points, 90-point k-mesh for the optics, 41 bands, k·p interpolation between the k-points): 40 s on 4 vCPUs (Intel Xeon).", "r²SCAN+rVV10 single point with independent-particle optics (6 atoms, 180 k-points, 1 k-point for the optics, 11 empty bands): 31 s on 4 vCPUs (Intel Xeon).", "Together these used 8.5 vCPU-minutes."]}}